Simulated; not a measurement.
{"formula": "Ba2SrB2S6", "space_group": "C2/m", "property": "Seebeck coefficient against doping and temperature", "of": {"carriers": "electrons"}, "method": {"name": "Boltzmann equation at a constant relaxation time, on r²SCAN's bands with spin–orbit coupling and without rVV10", "program": "The DFT code and BoltzTraP2 26.3.1", "known_error": "In our only tests with gaps over 1 eV in r²SCAN, on three oxides and TiCoSb, whose gaps reach 2.2 eV, it fell short of all 14 measured coefficients, typically by a third."}, "notes": ["BoltzTraP2 interpolated the bands from 293 k-points that symmetry leaves distinct, and misses further points near the edges by about 1 meV.", "Each mass is that of one parabolic band with as many electrons and the same conductivity or Seebeck coefficient.", "The values without an axis are for grains of all orientations side by side. In so low a symmetry the axes are the conductivity's principal ones, which are found anew at each doping and temperature.", "While one sign of carrier conducts, the coefficient depends on how the relaxation time changes with energy, and not on its length. The second set of values has scattering in proportion to the density of states, which in doped crystals missed measurements by more, nearly always falling short, and sometimes had the wrong sign.", "Doping only moves the Fermi level in the static crystal's bands, which is crude at 10²¹ per cm³. Phonon drag and polarons are left out, and whether the crystal can be so doped or so heated isn't calculated.", "The remaining notes are on the crystal's structure and ground state.", "The gap in r²SCAN+rVV10 is typically 20 to 30% too narrow, by our tests."], "structure": {"cell": {"a": 11.586, "b": 6.607, "c": 8.143, "beta": 118.77}, "sites": [["Ba", "4i", 0.2062, 0, 0.703], ["Sr", "2a", 0, 0, 0], ["B", "4i", 0.4599, 0, 0.2601], ["S", "4i", 0.2818, 0, 0.1521], ["S", "8j", 0.0513, 0.2636, 0.3135]], "relaxed_in": "r²SCAN+rVV10", "starting_structure": "a calculated one from the Alexandria database"}, "values": {"net_doping_per_cm3": [1e+18, 1e+19, 1e+20, 1e+21], "seebeck_coefficient_microvolt_per_K": {"300 K": [-477, -283, -125, -63], "600 K": [-610, -414, -233, -105], "900 K": [-687, -489, -298, -132]}, "seebeck_coefficient_with_scattering_by_density_of_states_microvolt_per_K": {"300 K": [-413, -220, -57, -9], "600 K": [-511, -314, -130, -34], "900 K": [-584, -386, -196, -65]}, "seebeck_coefficient_by_axis_microvolt_per_K": {"best conducting": {"300 K": [-479, -285, -124, -61], "600 K": [-606, -409, -236, -101], "900 K": [-686, -488, -296, -126]}, "second": {"300 K": [-481, -287, -129, -60], "600 K": [-613, -417, -228, -103], "900 K": [-684, -486, -295, -134]}, "third": {"300 K": [-465, -271, -118, -74], "600 K": [-612, -416, -241, -116], "900 K": [-696, -499, -309, -142]}}, "conductivity_over_relaxation_time_1e18_per_ohm_m_s": {"300 K": [0.033, 0.33, 3.0, 18], "600 K": [0.026, 0.26, 2.4, 17], "900 K": [0.02, 0.2, 2.0, 15]}, "conductivity_over_relaxation_time_by_axis_1e18_per_ohm_m_s": {"best conducting": {"300 K": [0.042, 0.42, 3.9, 24], "600 K": [0.033, 0.32, 3.0, 22], "900 K": [0.026, 0.26, 2.5, 19]}, "second": {"300 K": [0.04, 0.4, 3.7, 21], "600 K": [0.033, 0.32, 3.0, 20], "900 K": [0.025, 0.25, 2.4, 18]}, "third": {"300 K": [0.018, 0.17, 1.4, 9.9], "600 K": [0.013, 0.13, 1.2, 9.3], "900 K": [0.011, 0.11, 1.0, 8.6]}}, "fermi_level_above_the_conduction_band_bottom_eV": {"300 K": [-0.08, -0.01, 0.08, 0.22], "600 K": [-0.23, -0.1, 0.03, 0.21], "900 K": [-0.41, -0.23, -0.05, 0.18]}, "conductivity_mass_in_electron_masses": {"300 K": [0.85, 0.86, 0.93, 1.5], "600 K": [1.1, 1.1, 1.2, 1.7], "900 K": [1.4, 1.4, 1.4, 1.8]}, "seebeck_mass_in_electron_masses": {"300 K": [0.88, 0.89, 1.0, 2.1], "600 K": [1.2, 1.2, 1.4, 1.9], "900 K": [1.5, 1.5, 1.5, 1.7]}, "highest_power_factor_over_relaxation_time_1e10_W_per_m_K2_s": {"300 K": 7.6, "600 K": 19, "900 K": 28}, "doping_at_that_power_factor_per_cm3": {"300 K": 7e+20, "600 K": 7e+20, "900 K": 7e+20}, "seebeck_coefficient_at_that_power_factor_microvolt_per_K": {"300 K": -74, "600 K": -126, "900 K": -161}, "with_a_coefficient_of_at_least_100_microvolt_per_K": {"highest_power_factor_over_relaxation_time_1e10_W_per_m_K2_s": {"300 K": 5.6}, "doping_at_that_power_factor_per_cm3": {"300 K": 2e+20}, "seebeck_coefficient_at_that_power_factor_microvolt_per_K": {"300 K": -100}}, "gap_of_these_bands_eV": 2.48}, "ground_state": {"method": "r²SCAN+rVV10", "program": "dft", "energy_above_hull_meV_per_atom": 43, "magnetic_order": "none"}, "notes_on_the_results": {"notes": ["The bands have a gap of 2.48 eV, against a gap of 2.48 eV without spin–orbit coupling.", "Within 0.3 eV of their bottom, the conduction bands have minima at Γ (one valley), at the zone-boundary point k = (1, 0, 0) (one valley, 0.14 eV higher) and at a point near k = (1, 0.28, −0.5) (2 valleys, 0.22 eV higher). Here k is in the reciprocal axes of the conventional cell. Valleys with a barrier of under 15 meV between them count as one.", "The highest power factor is sought among the dopings of 10¹⁷ to 10²¹ per cm³ that give the coefficient the carriers' own sign, and leave the Fermi level within 0.5 eV of the gap. At 300 K its coefficient is under 100 μV/K in size, so the carriers' own conduction of heat would leave a poor thermoelectric."]}, "run_times": {"this_property": ["r²SCAN single point, 2 runs (11 atoms): 7 s (36 k-points) and 18 s (144 k-points) on 4 vCPUs (AMD EPYC).", "r²SCAN single point with band energies (11 atoms, 36 k-points, bands at 86 k-points): 7 s on 16 vCPUs (AMD EPYC).", "r²SCAN single point with band energies, 2 runs (11 atoms, 36 k-points): 13 s (bands at 24 k-points) and 14 s (bands at 30 k-points) on 4 vCPUs (AMD EPYC).", "r²SCAN+SOC single point with band energies, 3 runs (11 atoms, 36 k-points): from 16 s (bands at 44 k-points) to 28 s (bands at 107 k-points) on 16 vCPUs, summing to 69 s.", "BoltzTraP2, band interpolation and Boltzmann transport (11 atoms, 10 bands, 293 irreducible k-points): 7 s on 4 vCPUs (AMD EPYC).", "BoltzTraP2, band interpolation and search for valleys (11 atoms, 10 bands, 293 irreducible k-points): 3 s on 4 vCPUs (AMD EPYC).", "Together these used 24 vCPU-minutes."]}}